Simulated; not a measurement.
{"case": "Sc in place of Ti at the interface of C54-TiSi₂(311) on Si(111)", "method": "The results below are calculated by density functional theory, and not measured. Each follows the name of its functional. The learned potential PET-MAD relaxed 258 starting structures. From its lowest, r²SCAN in our DFT code (PAW, 500 eV, Gaussian smearing of 0.1 eV) relaxed 16 to 0.02 eV/Å on a shifted 3×2 k-mesh, and gave the listed sites' values on 6×4. The slab has a dipole correction. Its two ends are held, at the distance that PET-MAD's relaxation or else the clean cell gave, unless r²SCAN's stress across it was over 0.3 GPa and so reset that. HSE06, also in our DFT code, ran on the whole cell at r²SCAN's structures. Its value is its difference from r²SCAN on 4×3, added to r²SCAN's. Taking that on 3×2 instead moves the energies and shifts that are given by up to 0.01 eV. For 3 of HSE06's sites our DFT code warned that a state with a gap or unpaired electrons might lie lower, which wasn't pursued. Band edges are the bulk crystal's in the same functional, placed in the cell by the potential at its atoms. For the lower density, only each region's lowest site, and any undistorted rival of a distorted one, were relaxed again by r²SCAN in a wider cell, with spin where they had it and values on 2×3. The meshes leave a change of under about 0.03 eV between the densities unresolved. A site has spin only where a moment is given. Nothing has spin–orbit coupling.", "check_against_measurements": "This method failed its check against measurements: r²SCAN missed 14 segregation and partition energies at silicides and germanides by 0.46 eV (root mean square), against 0.28 eV for guessing zero, though nearly all of those rest on one study each and about half weren't at equilibrium. Its shifts at the lowest site missed 22 measured changes in the effective barrier, mostly at unknown densities of dopant, by 0.26 eV, against 0.29 eV for guessing no change, and had the right sign for only 11 of the 15 that were 0.1 eV or more. No measurement tested the segregation energy from the semiconductor's interior, which site is lowest, the barriers themselves, or any value in HSE06 or at the lower density.", "numerical_checks": "In 24 cases at contacts, r²SCAN single points in VASP came within 0.08 eV of our DFT code's for one segregation energy each and any shift, and a finer k-mesh moved those by up to 0.04 eV. A longer search found no lower site for that energy but for a form of Se in Si that only a dense sheet can take. A slab thinner by a fifth moved four dopants' energies at one contact by up to 0.07 eV from the semiconductor's interior and 0.13 eV from the metal's.", "limits": "This is one ordered interface at 0 K, with one dopant atom in each cell. It has no steps, dislocations, vacancies, clusters or second phases, which can dominate a real sample, and nothing tests whether so much of the dopant would dissolve.", "interface": "Calculated figures here are r²SCAN's, unless another method is named. C54-TiSi₂ (space group Fddd, with a = 8.23, b = 4.78 and c = 8.52 Å before straining) is laid with its (311) face on Si(111), and its [−1 2 1] direction along the semiconductor's [1 0 −1]. The semiconductor has r²SCAN's own lattice, and the contact is strained to fit it, by +1.2% along that direction and +4.1% across it, with a shear strain of 0.7%. That leaves it under a mean tension of 6.1 GPa, which a relaxed film lacks. That stress lowers a dopant's energy inside the contact by about 0.19 eV for each 5 Å³ that it adds, and does the opposite for one that shrinks the crystal. This orientation was picked because it fits a small cell, and needn't be the one in which a real film grows. The Si ends in a plane of 6 Si. The next plane has 8 Si and 4 Ti, and the one over it 8 Si and 4 Ti. The bonds from the semiconductor to the contact, up to 1.2 times the sum of the covalent radii, are 10 Si–Ti of 2.58 to 3.19 Å and 5 Si–Si of 2.35 to 2.54 Å. The slab has 29 Å of the semiconductor under 14 Å of the contact. The contact's far face is held on the strained crystal's sites, and is bare. Hydrogen closes every bond of the semiconductor's far face. The learned potential PET-MAD searched over where each crystal ends and how the two lie, with single atoms of Ti and Si added or removed, and r²SCAN relaxed 10 of its lowest structures. The lowest of those was taken. Short anneals with that potential then found no lower arrangement of the same atoms. The search may have missed a lower structure, and kept only abrupt ones, so any mixing or further reaction of the two crystals is left out. The structure wasn't compared with a measured one.", "definitions": "The segregation energy is that of the cell with Sc on the lowest site found at the interface, less that with it on the lowest found in one side's interior, both in place of Ti. It is negative where the dopant prefers the interface, which reaches from about 3.1 Å under the boundary to 4.5 Å over it. The boundary is the height at which Si, below, meets C54-TiSi₂. The energies in sites count from that lowest site at the interface. Every cell is neutral and has one dopant, so in an interior too the dopants form a sheet. Its carriers can pass to the other side, 1 to 2 nm away, so that reference isn't a bulk crystal's at a set Fermi level. The shift is the doped cell's barrier for electrons less the clean cell's, from the electrostatic potential at the deep atoms of each side, so that it includes any band bending in the first 1 to 2 nm. The barrier for holes changes by as much the other way. A barrier lies between the Fermi level and a band edge of bulk Si, and is negative where the Fermi level is in that band. Sc was also tried in place of Si or as an interstitial, with DFT only where the potential put that near the lowest. Sites that replace different atoms are compared at the chemical potentials that the crystals Si and TiSi₂ set.", "warnings": ["In r²SCAN the fit leaves C54-TiSi₂ under a mean tension of 6.1 GPa, which can move a misfitting dopant's energy there by tenths of an eV from a relaxed film's."], "dopant_density_in_1e14_per_cm2": 1.3, "segregation_energy_eV": {"from the interior of C54-TiSi₂": {"r2SCAN": -0.62, "HSE06": -0.63}}, "electron_barrier_shift_eV": {"r2SCAN": -0.06, "HSE06": -0.08}, "lowest_site_at_the_interface": {"relaxed_in": "r2SCAN", "place": "the first atomic layer of C54-TiSi₂", "sort": "in place of Ti", "height_over_the_boundary_A": 1.0, "neighbours": "11 Si at 2.65 to 3.05 Å and 3 Ti at 3.27 to 3.51 Å", "replaces_atom": 127}, "barriers_eV": {"r2SCAN": {"clean": {"for electrons": 0.29, "for holes": 0.49}, "doped": {"for electrons": 0.23, "for holes": 0.55}}, "HSE06": {"clean": {"for electrons": 0.42, "for holes": 0.73}, "doped": {"for electrons": 0.34, "for holes": 0.81}}}, "at_a_lower_density_in_r2SCAN": {"dopant_density_in_1e14_per_cm2": 0.43, "segregation_energy_eV": {"from the interior of C54-TiSi₂": -0.62}, "electron_barrier_shift_eV": -0.02, "neighbours_at_the_interface": "11 Si at 2.66 to 3.06 Å and 3 Ti at 3.29 to 3.50 Å"}, "over_all_sorts_of_site_in_r2SCAN": {"lowest_sort": {"at the interface": "in place of Ti", "inside Si": "as an interstitial", "inside C54-TiSi₂": "in place of Ti"}, "segregation_energy_eV": {"from the interior of Si": -3.14, "from the interior of C54-TiSi₂": -0.62}, "electron_barrier_shift_eV": -0.06}, "sites": [{"relaxed_in": "r2SCAN", "place": "the interior of Si", "sort": "as an interstitial", "height_over_the_boundary_A": -12.9, "neighbours": "10 Si at 2.49 to 2.81 Å", "counts_as_the_interface": false, "energy_eV": {"r2SCAN": 3.14}, "raises_the_upper_ends_levels_against_the_lowers_by_eV": {"r2SCAN": 0.24}}, {"relaxed_in": "r2SCAN", "place": "the first atomic layer of C54-TiSi₂", "sort": "in place of Ti", "height_over_the_boundary_A": 0.7, "neighbours": "9 Si at 2.66 to 2.98 Å and 2 Ti at 3.17 to 3.19 Å", "replaces_atom": 128, "counts_as_the_interface": true, "energy_eV": {"r2SCAN": 0.13}, "electron_barrier_shift_eV": {"r2SCAN": -0.01}}, {"relaxed_in": "r2SCAN", "place": "the first atomic layer of C54-TiSi₂", "sort": "in place of Ti", "height_over_the_boundary_A": 0.7, "neighbours": "11 Si at 2.67 to 3.03 Å and 2 Ti at 3.21 to 3.25 Å", "replaces_atom": 146, "counts_as_the_interface": true, "energy_eV": {"r2SCAN": 0.1}, "electron_barrier_shift_eV": {"r2SCAN": 0.01}}, {"relaxed_in": "r2SCAN", "place": "the first atomic layer of C54-TiSi₂", "sort": "in place of Ti", "height_over_the_boundary_A": 1.0, "neighbours": "11 Si at 2.65 to 3.05 Å and 3 Ti at 3.27 to 3.51 Å", "replaces_atom": 127, "counts_as_the_interface": true, "energy_eV": {"r2SCAN": 0.0, "HSE06": 0.0}, "electron_barrier_shift_eV": {"r2SCAN": -0.06, "HSE06": -0.08}}, {"relaxed_in": "r2SCAN", "place": "the first atomic layer of C54-TiSi₂", "sort": "in place of Ti", "height_over_the_boundary_A": 1.1, "neighbours": "11 Si at 2.62 to 3.39 Å and 3 Ti at 3.15 to 3.45 Å", "replaces_atom": 145, "counts_as_the_interface": true, "energy_eV": {"r2SCAN": 0.09, "HSE06": 0.1}, "electron_barrier_shift_eV": {"r2SCAN": -0.02, "HSE06": -0.02}}, {"relaxed_in": "r2SCAN", "place": "the interior of C54-TiSi₂", "sort": "in place of Ti", "height_over_the_boundary_A": 8.1, "neighbours": "10 Si at 2.65 to 2.85 Å and 4 Ti at 3.14 to 3.32 Å", "replaces_atom": 163, "counts_as_the_interface": false, "energy_eV": {"r2SCAN": 0.7}}, {"relaxed_in": "r2SCAN", "place": "the interior of C54-TiSi₂", "sort": "in place of Ti", "height_over_the_boundary_A": 10.4, "neighbours": "10 Si at 2.67 to 2.89 Å and 4 Ti at 3.18 to 3.32 Å", "replaces_atom": 193, "counts_as_the_interface": false, "energy_eV": {"r2SCAN": 0.62, "HSE06": 0.63}}], "change_in_an_electrons_potential_energy": {"about": "In r²SCAN, with the dopant on that lowest site: the median over the other atoms in slices of 4 Å, against the deep atoms of Si.", "height_over_the_boundary_A": [-30, -27, -23, -18, -14, -10, -6, -1, 2, 6, 9, 14], "eV": [0.0, 0.0, 0.0, 0.0, 0.0, 0.0, 0.0, 0.03, 0.05, 0.06, 0.06, 0.07]}, "structures": {"about": "Cartesian positions in Å, both relaxed in r²SCAN. The doped one has the lowest site at the interface, and began from PET-MAD's relaxed structure. Atoms count from 1.", "cell": [[-7.6993, 0.0, 0.0], [1.9248, -10.0016, 0.0], [0.0, 0.0, 59.6042]], "boundary_z": 38.16, "held_atoms": [1, 2, 8, 9, 15, 16, 22, 23, 29, 30, 36, 37, 43, 44, 45, 46, 47, 48, 181, 182, 183, 184, 185, 186, 205, 206, 207, 208, 209, 210], "clean": ["Si -0.005 -6.665 7.995", "Si -5.780 -5.554 8.754", "Si -5.777 -5.553 11.109", "Si -3.852 -4.442 11.896", "Si -3.850 -4.442 14.253", "Si -1.925 -3.331 15.039", "Si -1.923 -3.331 17.396", "Si -1.930 -3.331 7.995", "Si -0.005 -2.219 8.755", "Si -0.002 -2.219 11.110", "Si -5.777 -1.108 11.897", "Si -5.774 -1.108 14.254", "Si -1.925 -9.999 15.041", "Si -1.922 -9.998 17.399", "Si -3.855 -6.665 7.995", "Si -1.930 -5.553 8.755", "Si -1.927 -5.553 11.110", "Si -0.002 -4.443 11.897", "Si 0.000 -4.442 14.254", "Si -5.774 -3.331 15.040", "Si -5.772 -3.331 17.397", "Si -5.780 -3.331 7.995", "Si -3.855 -2.220 8.755", "Si -3.852 -2.219 11.110", "Si -1.927 -1.108 11.897", "Si -1.925 -1.108 14.254", "Si 1.925 -9.999 15.040", "Si 1.927 -9.998 17.398", "Si 1.920 -9.999 7.996", "Si -3.855 -8.887 8.755", "Si -3.852 -8.887 11.110", "Si -1.927 -7.776 11.897", "Si -1.925 -7.776 14.254", "Si 0.000 -6.665 15.041", "Si 0.003 -6.665 17.399", "Si -1.930 -9.999 7.996", "Si -0.005 -8.887 8.755", "Si -0.002 -8.887 11.110", "Si -5.777 -7.776 11.897", "Si -5.775 -7.776 14.254", "Si -3.849 -6.665 15.040", "Si -3.847 -6.664 17.398", "H -0.006 -6.665 6.500", "H -1.930 -3.330 6.500", "H -3.855 -6.665 6.500", "H -5.780 -3.330 6.500", "H 1.920 -9.999 6.501", "H -1.930 -9.998 6.501", "Si 0.002 -2.221 18.182", "Si 0.005 -2.221 20.539", "Si -5.770 -1.110 21.323", "Si -5.767 -1.110 23.679", "Si -1.918 -10.000 24.461", "Si -3.841 0.002 26.814", "Si 0.009 -8.898 27.601", "Si 0.013 -8.905 29.954", "Si -5.770 -7.782 30.723", "Si 0.003 -8.887 18.186", "Si 0.005 -8.887 20.544", "Si -5.769 -7.776 21.330", "Si -5.766 -7.776 23.689", "Si -3.843 -6.662 24.479", "Si -3.843 -6.660 26.840", "Si -1.912 -5.556 27.627", "Si -1.909 -5.555 29.989", "Si 0.002 -4.428 30.797", "Si -3.847 -2.221 18.183", "Si -3.844 -2.221 20.540", "Si -1.919 -1.110 21.326", "Si -1.917 -1.111 23.683", "Si 0.009 0.000 24.467", "Si -7.688 -0.001 26.822", "Si -3.839 -8.890 27.604", "Si -3.837 -8.890 29.958", "Si -1.905 -7.797 30.741", "Si -3.847 -8.887 18.184", "Si -3.845 -8.887 20.542", "Si -1.921 -7.775 21.329", "Si -1.920 -7.774 23.686", "Si 0.007 -6.666 24.473", "Si 0.008 -6.667 26.831", "Si -5.773 -5.549 27.622", "Si -5.778 -5.544 29.981", "Si -3.842 -4.434 30.739", "Si -5.771 -5.554 18.186", "Si -5.769 -5.553 20.544", "Si -3.844 -4.442 21.332", "Si -3.841 -4.440 23.691", "Si -1.914 -3.332 24.478", "Si -1.910 -3.331 26.839", "Si 0.013 -2.216 27.630", "Si 0.019 -2.213 29.995", "Si -5.746 -1.100 30.770", "Si -1.922 -5.553 18.185", "Si -1.920 -5.552 20.543", "Si 0.005 -4.442 21.329", "Si 0.008 -4.442 23.688", "Si -5.767 -3.329 24.475", "Si -5.765 -3.327 26.835", "Si -3.836 -2.214 27.612", "Si -3.829 -2.212 29.968", "Si -1.910 -1.112 30.788", "Si -5.774 -7.790 33.065", "Si -3.840 -6.678 33.782", "Si -3.822 -6.613 36.098", "Si -1.895 -5.645 37.032", "Si -0.009 -4.413 33.170", "Si -5.750 -3.319 33.932", "Si -5.720 -3.273 36.301", "Si -3.899 -2.225 37.466", "Si -1.898 -7.793 33.095", "Si 0.013 -6.664 33.854", "Si 0.045 -6.677 36.198", "Si -5.753 -5.545 36.970", "Si -3.858 -4.438 33.085", "Si -1.975 -3.354 33.979", "Si -1.959 -3.311 36.371", "Si 0.027 -2.187 37.013", "Si -5.744 -1.105 33.135", "Si -3.814 -0.003 33.952", "Si -3.743 -0.004 36.336", "Si 0.174 -8.879 37.071", "Si -1.901 -1.131 33.165", "Si -5.744 -9.991 33.901", "Si -5.620 -9.974 36.257", "Si -3.748 -8.755 37.034", "Ti -0.585 -0.309 39.518", "Ti -2.727 -4.400 39.128", "Si -2.671 -1.862 39.653", "Si -5.151 -3.692 39.618", "Si -0.505 -2.902 39.192", "Si -5.870 -1.144 39.292", "Ti -2.636 -8.344 41.699", "Ti -6.647 -2.582 41.297", "Si -4.844 -9.995 41.819", "Si -1.324 -1.669 41.788", "Si -4.409 -0.908 41.263", "Si -0.223 -9.242 41.332", "Ti 1.183 -6.410 44.045", "Ti -2.875 -0.623 43.548", "Si -1.046 -8.055 44.082", "Si -3.338 -9.756 44.017", "Si 1.277 -8.969 43.523", "Si -4.125 -7.315 43.566", "Ti 0.369 -5.284 39.558", "Ti -1.804 -9.588 38.938", "Si -1.866 -6.865 39.484", "Si -4.200 -8.688 39.406", "Si 0.282 -7.881 39.244", "Si -4.886 -6.035 39.141", "Ti -3.541 -3.333 41.757", "Ti -5.676 -7.571 41.178", "Si -5.774 -5.000 41.865", "Si -0.390 -6.683 41.729", "Si -3.433 -5.894 41.279", "Si -1.154 -4.240 41.383", "Ti 0.225 -1.395 44.049", "Ti -1.895 -5.629 43.549", "Si -2.006 -3.050 44.100", "Si -4.299 -4.763 44.017", "Si 0.313 -3.971 43.532", "Si -5.082 -2.299 43.587", "Ti -2.744 -4.474 46.310", "Ti -4.871 -8.693 45.804", "Si -4.969 -6.126 46.361", "Si 0.439 -7.808 46.278", "Si -2.665 -7.044 45.759", "Si -0.352 -5.357 45.844", "Ti -6.671 -2.546 48.572", "Ti -1.094 -6.762 48.063", "Si -1.200 -4.192 48.609", "Si -3.480 -5.863 48.547", "Si -6.568 -5.115 48.041", "Si -4.277 -3.416 48.095", "Ti -2.899 -0.589 50.856", "Ti -5.016 -4.821 50.359", "Si -5.063 -2.253 50.893", "Si 0.284 -3.974 50.809", "Si -2.791 -3.169 50.309", "Si -0.483 -1.494 50.405", "Ti -4.902 -8.685 53.062", "Ti -1.255 -2.908 52.556", "Si -1.350 -0.335 53.104", "Si -3.643 -2.025 53.033", "Si -6.732 -1.256 52.513", "Si -2.514 -9.568 52.584", "Ti -1.781 -9.472 46.307", "Ti -5.828 -3.692 45.814", "Si -5.926 -1.121 46.362", "Si -0.515 -2.813 46.288", "Si -3.613 -2.041 45.768", "Si -1.316 -0.356 45.839", "Ti -5.710 -7.545 48.574", "Ti -2.056 -1.761 48.064", "Si -0.240 -9.191 48.608", "Si -4.445 -0.860 48.547", "Si -7.531 -0.113 48.039", "Si -3.319 -8.417 48.092", "Ti -1.937 -5.592 50.855", "Ti -4.053 -9.821 50.362", "Si -4.098 -7.254 50.894", "Si 1.243 -8.979 50.807", "Si -1.828 -8.170 50.308", "Si 0.481 -6.492 50.409", "Ti -5.864 -3.684 53.062", "Ti -0.293 -7.909 52.556", "Si -0.388 -5.336 53.104", "Si -2.681 -7.026 53.033", "Si -5.769 -6.257 52.513", "Si -3.476 -4.567 52.584"], "doped": ["Si -0.005 -6.665 7.995", "Si -5.780 -5.554 8.754", "Si -5.787 -5.557 11.109", "Si -3.864 -4.446 11.896", "Si -3.870 -4.449 14.253", "Si -1.946 -3.339 15.039", "Si -1.952 -3.341 17.396", "Si -1.930 -3.331 7.995", "Si -0.005 -2.219 8.755", "Si -0.013 -2.223 11.110", "Si -5.788 -1.112 11.897", "Si -5.794 -1.115 14.254", "Si -1.946 -10.006 15.040", "Si -1.952 -10.009 17.398", "Si -3.855 -6.665 7.995", "Si -1.930 -5.553 8.754", "Si -1.938 -5.557 11.109", "Si -0.014 -4.446 11.896", "Si -0.020 -4.449 14.253", "Si -5.795 -3.339 15.039", "Si -5.801 -3.342 17.397", "Si -5.780 -3.331 7.995", "Si -3.855 -2.220 8.755", "Si -3.863 -2.223 11.110", "Si -1.939 -1.112 11.897", "Si -1.945 -1.115 14.254", "Si 1.904 -10.006 15.040", "Si 1.897 -10.009 17.398", "Si 1.920 -9.999 7.996", "Si -3.855 -8.887 8.755", "Si -3.862 -8.890 11.110", "Si -1.939 -7.780 11.897", "Si -1.945 -7.783 14.254", "Si -0.021 -6.672 15.041", "Si -0.027 -6.675 17.399", "Si -1.930 -9.999 7.996", "Si -0.005 -8.887 8.755", "Si -0.013 -8.890 11.110", "Si -5.788 -7.780 11.897", "Si -5.794 -7.783 14.254", "Si -3.870 -6.672 15.040", "Si -3.877 -6.675 17.398", "H -0.006 -6.665 6.500", "H -1.930 -3.330 6.500", "H -3.855 -6.665 6.500", "H -5.780 -3.330 6.500", "H 1.920 -9.999 6.501", "H -1.930 -9.998 6.501", "Si -0.028 -2.231 18.182", "Si -0.034 -2.235 20.539", "Si -5.810 -1.124 21.324", "Si -5.817 -1.128 23.680", "Si -1.968 -10.018 24.461", "Si -3.900 -0.020 26.814", "Si -0.053 -8.919 27.603", "Si -0.059 -8.930 29.957", "Si -5.840 -7.809 30.719", "Si -0.028 -8.898 18.186", "Si -0.034 -8.901 20.544", "Si -5.809 -7.790 21.330", "Si -5.815 -7.793 23.688", "Si -3.893 -6.680 24.478", "Si -3.901 -6.681 26.838", "Si -1.971 -5.578 27.627", "Si -1.976 -5.581 29.988", "Si -0.068 -4.451 30.795", "Si -3.878 -2.231 18.183", "Si -3.884 -2.234 20.540", "Si -1.960 -1.125 21.326", "Si -1.966 -1.128 23.683", "Si -0.042 -0.018 24.467", "Si -7.748 -0.021 26.823", "Si -3.899 -8.911 27.602", "Si -3.904 -8.913 29.955", "Si -1.977 -7.821 30.748", "Si -3.878 -8.898 18.184", "Si -3.884 -8.901 20.542", "Si -1.961 -7.789 21.328", "Si -1.968 -7.791 23.686", "Si -0.043 -6.684 24.473", "Si -0.051 -6.689 26.831", "Si -5.833 -5.571 27.622", "Si -5.847 -5.570 29.981", "Si -3.910 -4.462 30.738", "Si -5.802 -5.564 18.185", "Si -5.808 -5.567 20.544", "Si -3.885 -4.456 21.331", "Si -3.891 -4.458 23.690", "Si -1.965 -3.349 24.479", "Si -1.969 -3.353 26.840", "Si -0.048 -2.237 27.630", "Si -0.051 -2.236 29.994", "Si -5.818 -1.123 30.768", "Si -1.953 -5.564 18.185", "Si -1.959 -5.566 20.543", "Si -0.035 -4.457 21.330", "Si -0.041 -4.460 23.689", "Si -5.817 -3.347 24.476", "Si -5.824 -3.348 26.836", "Si -3.896 -2.236 27.615", "Si -3.898 -2.237 29.972", "Si -1.980 -1.137 30.792", "Si -5.855 -7.816 33.061", "Si -3.927 -6.710 33.795", "Si -3.931 -6.658 36.113", "Si -1.992 -5.690 37.023", "Si -0.086 -4.436 33.166", "Si -5.822 -3.347 33.923", "Si -5.786 -3.289 36.285", "Si -3.984 -2.268 37.516", "Si -1.980 -7.819 33.105", "Si -0.064 -6.686 33.845", "Si -0.033 -6.663 36.185", "Si -5.837 -5.547 36.991", "Si -3.935 -4.472 33.081", "Si -2.059 -3.389 33.983", "Si -2.056 -3.360 36.371", "Si -0.063 -2.252 36.981", "Si -5.821 -1.133 33.132", "Si -3.897 -0.032 33.959", "Si -3.864 -0.049 36.345", "Si 0.051 -8.855 37.029", "Si -1.986 -1.165 33.172", "Si -5.826 -10.020 33.893", "Si -5.742 -10.017 36.249", "Si -3.868 -8.802 37.065", "Sc -0.539 -0.255 39.232", "Ti -2.721 -4.413 39.125", "Si -2.665 -1.893 39.675", "Si -5.122 -3.695 39.611", "Si -0.497 -2.946 39.177", "Si -5.768 -1.207 39.317", "Ti -2.597 -8.330 41.735", "Ti -6.627 -2.594 41.285", "Si -4.803 -9.976 41.832", "Si -1.303 -1.686 41.794", "Si -4.393 -0.887 41.286", "Si -0.194 -9.235 41.300", "Ti 1.191 -6.403 44.049", "Ti -2.856 -0.613 43.537", "Si -1.030 -8.049 44.088", "Si -3.329 -9.750 44.014", "Si 1.283 -8.961 43.506", "Si -4.120 -7.314 43.575", "Ti 0.392 -5.282 39.568", "Ti -1.804 -9.606 38.933", "Si -1.889 -6.835 39.514", "Si -4.087 -8.569 39.462", "Si 0.234 -7.822 39.227", "Si -4.861 -6.035 39.142", "Ti -3.523 -3.324 41.761", "Ti -5.673 -7.560 41.165", "Si -5.760 -5.000 41.871", "Si -0.381 -6.683 41.745", "Si -3.422 -5.888 41.307", "Si -1.149 -4.257 41.387", "Ti 0.239 -1.383 44.045", "Ti -1.883 -5.625 43.559", "Si -1.994 -3.042 44.093", "Si -4.286 -4.755 44.024", "Si 0.332 -3.962 43.538", "Si -5.068 -2.300 43.593", "Ti -2.735 -4.469 46.310", "Ti -4.862 -8.690 45.806", "Si -4.960 -6.122 46.366", "Si 0.449 -7.805 46.281", "Si -2.652 -7.043 45.763", "Si -0.344 -5.352 45.846", "Ti -6.665 -2.542 48.575", "Ti -1.086 -6.761 48.066", "Si -1.195 -4.189 48.609", "Si -3.474 -5.860 48.548", "Si -6.561 -5.110 48.041", "Si -4.271 -3.412 48.094", "Ti -2.897 -0.588 50.856", "Ti -5.012 -4.820 50.361", "Si -5.059 -2.252 50.895", "Si 0.287 -3.974 50.811", "Si -2.787 -3.167 50.311", "Si -0.482 -1.492 50.404", "Ti -4.902 -8.685 53.062", "Ti -1.255 -2.908 52.556", "Si -1.350 -0.335 53.104", "Si -3.643 -2.025 53.033", "Si -6.732 -1.256 52.513", "Si -2.514 -9.568 52.584", "Ti -1.771 -9.468 46.305", "Ti -5.819 -3.689 45.813", "Si -5.920 -1.116 46.362", "Si -0.506 -2.807 46.286", "Si -3.598 -2.034 45.770", "Si -1.306 -0.349 45.836", "Ti -5.704 -7.543 48.574", "Ti -2.047 -1.759 48.063", "Si -0.232 -9.189 48.609", "Si -4.436 -0.858 48.548", "Si -7.523 -0.109 48.039", "Si -3.312 -8.417 48.092", "Ti -1.935 -5.592 50.855", "Ti -4.050 -9.822 50.361", "Si -4.094 -7.255 50.897", "Si 1.246 -8.978 50.807", "Si -1.826 -8.168 50.307", "Si 0.486 -6.492 50.409", "Ti -5.864 -3.684 53.062", "Ti -0.293 -7.909 52.556", "Si -0.388 -5.336 53.104", "Si -2.681 -7.026 53.033", "Si -5.769 -6.257 52.513", "Si -3.476 -4.567 52.584"]}, "run_times": ["r²SCAN relaxation in our DFT code, 17 runs (210 to 211 atoms): 232 to 543 s each on 16 vCPUs (AMD EPYC).", "search of the dopant's sites with the learned potential PET-MAD (210 atoms): 644 s on 16 vCPUs (Intel Xeon).", "r²SCAN single point in our DFT code, 19 runs (2 to 211 atoms): 3 to 648 s each on 16 vCPUs (AMD EPYC).", "run in our DFT code that needed a larger machine (211 atoms): 732 s on 16 vCPUs (AMD EPYC).", "r²SCAN relaxation in our DFT code (211 atoms): 400 s on 32 vCPUs (AMD EPYC).", "run in our DFT code that needed a larger machine (211 atoms): 471 s on 32 vCPUs (AMD EPYC).", "r²SCAN single point in our DFT code, 4 runs (211 to 630 atoms): 330 to 905 s each on 60 vCPUs (AMD EPYC, Intel Xeon).", "HSE06 single point in our DFT code, 4 runs (210 atoms): 369 to 676 s each on 60 vCPUs (Intel Xeon).", "HSE06 single point in our DFT code, 4 runs (210 atoms): 208 to 301 s each on 32 vCPUs (AMD EPYC).", "r²SCAN relaxation in our DFT code, 3 runs (630 atoms): 715 to 1,731 s each on 60 vCPUs (AMD EPYC, Intel Xeon).", "r²SCAN band edges of a bulk crystal in our DFT code, 2 runs (2 atoms): 5 s each on 16 vCPUs (AMD EPYC).", "HSE06 band edges of a bulk crystal in our DFT code (2 atoms): 7 s on 16 vCPUs (AMD EPYC)."]}